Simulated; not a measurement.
{"formula": "ScHfPd2", "space_group": "Fm-3m", "property": "orbital make-up of the electronic states", "method": {"name": "r²SCAN, with Löwdin's projections of the states", "program": "our DFT code", "known_error": "In our tests on 61 crystals, our DFT code and VASP agreed within 0.05 eV on a centre and 1 point on a share nine times in ten, but another choice of orbitals often changes a share by 10 to 60% of itself, and typically moves a centre by 0.1 eV, or by 0.3 for an early metal's d and 0.7 for a metal's p."}, "notes": ["Our DFT code projects the states on free atoms' orbitals, made orthogonal by Löwdin's method, and our own script averages over energy, so counts and shares are approximate.", "A shell's centre is the mean energy of the middle 80% of its filled states, over all its element's atoms, and its marks are the means around their 10% and 90% points. Its count includes its share of the bonds, so a formally empty shell has one too.", "Energies are from the Fermi level, and states are counted down to −12 eV, or −17 for Sc 3d and Hf 5d. A shell may have gaps between its marks, so its centre is a mean and needn't be a level. Weight in a distant band can pull a mark far out, and the centre too.", "Densities of states are of both spins, and are converged to about 5%, except beside narrow peaks and in dips. Those at the Fermi level are averaged over about 0.1 eV, so beside a steep edge they take in its tail.", "The rest of the states lies in shells that aren't named, such as most elements' outer s, or in no orbital, as between the atoms. Most metals' empty p shells aren't projected on, so their neighbours' counts and shares take in part of that weight.", "The d shell of Sc is wide enough to take in part of the neighbours' states, so its weight in the filled states and at the Fermi level can be too high.", "These states are calculated without spin–orbit coupling, which would split Hf 5d."], "values": {"filled_shells": {"Sc 3d": {"electrons_per_atom": 1.7, "centre_eV": -2.57, "lower_mark_eV": -4.9, "upper_mark_eV": -0.3}, "Hf 5d": {"electrons_per_atom": 2.9, "centre_eV": -2.71, "lower_mark_eV": -4.9, "upper_mark_eV": -0.3}, "Pd 4d": {"electrons_per_atom": 9.2, "centre_eV": -3.94, "lower_mark_eV": -4.9, "upper_mark_eV": -2.6}}, "states_at_the_fermi_level_per_eV_per_atom": 0.84, "mean_states_per_eV_per_atom_in_ranges_from_the_fermi_level": {"−1.5 to 0 eV": 0.55, "−0.3 to 0 eV": 0.71, "0 to 0.3 eV": 0.87, "0 to 1.5 eV": 1.11}, "shares_at_the_fermi_level_percent": {"Hf 5d": 35, "Sc 3d": 26, "Pd 4d": 16, "the rest": 22}, "states_at_the_fermi_level_per_eV_per_atom_of_its_element": {"Sc 3d": 0.88, "Hf 5d": 1.18, "Pd 4d": 0.27}}, "structure": {"cell": {"a": 6.606}, "sites": [["Sc", "4a", 0, 0, 0], ["Hf", "4b", 0.5, 0.5, 0.5], ["Pd", "8c", 0.25, 0.25, 0.25]], "relaxed_in": "r²SCAN", "starting_structure": "a calculated one from the Alexandria database"}, "ground_state": {"method": "r²SCAN", "program": "our DFT code", "energy_above_hull_meV_per_atom": 51, "magnetic_order": "none"}, "notes_on_the_results": {"notes": ["Within 1.5 eV of the Fermi level the density of states, per eV and atom and averaged over about 0.1 eV, is highest (1.56) at +0.95 eV. It stays above half of that from −0.03 to +1.08 eV. Within 1.5 eV of the Fermi level it is lowest (0.33) at −1.45 eV."]}, "run_times": {"this_property": ["Our DFT code, r²SCAN single point with density of states (4 atoms, 9×9×9 k-mesh, 17×17×17 k-mesh for the density of states): 17 s on 4 vCPUs (Intel Xeon)."]}}